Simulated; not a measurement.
{"formula": "CdS", "space_group": "Fm-3m", "property": "orbital make-up of the electronic states", "method": {"name": "r²SCAN, with Löwdin's projections of the states", "program": "our DFT code", "known_error": "In our tests on 61 crystals, our DFT code and VASP agreed within 0.05 eV on a centre and 1 point on a share nine times in ten, but another choice of orbitals often changes a share by 10 to 60% of itself, and typically moves a centre by 0.1 eV, or by 0.3 for an early metal's d and 0.7 for a metal's p."}, "notes": ["Our DFT code projects the states on free atoms' orbitals, made orthogonal by Löwdin's method, and our own script averages over energy, so counts and shares are approximate.", "A shell's centre is the mean energy of the middle 80% of its filled states, over all its element's atoms, and its marks are the means around their 10% and 90% points. Its count includes its share of the bonds, so a formally empty shell has one too.", "In our tests against measurement (in arXiv:1505.05245 and arXiv:2007.11150), r²SCAN put the d states of Zn and Cd 1.6 to 3.2 eV too high.", "Energies are from the valence-band top, and states are counted down to −17 eV. A shell may have gaps between its marks, so its centre is a mean and needn't be a level. Weight in a distant band can pull a mark far out, and the centre too.", "The shares of the highest filled and the lowest empty state are means over any states that are degenerate with them. Those within 0.3 eV can differ, since a flatter band nearby can outweigh that state.", "The remaining notes are on the crystal's structure and ground state.", "A real form can lie above another if it is made at high pressure or temperature. DFT can also misrank two forms, as r²SCAN puts rutile above anatase, and hcp Co above bcc."], "caution": "Some of these results are doubtful; see the notes after them.", "values": {"filled_shells": {"Cd 4d": {"electrons_per_atom": 10.0, "centre_eV": -7.87, "lower_mark_eV": -8.1, "upper_mark_eV": -7.4}, "S 3p": {"electrons_per_atom": 5.2, "centre_eV": -2.18, "lower_mark_eV": -5.0, "upper_mark_eV": -0.4}}, "shares_within_0.3_eV_of_the_valence_band_top_percent": {"S 3p": 92, "Cd 4d": 6, "the rest": 2}, "shares_within_0.3_eV_of_the_conduction_band_bottom_percent": {"S 3p": 4, "the rest": 96}, "shares_of_the_highest_filled_state_percent": {"S 3p": 92, "Cd 4d": 7, "the rest": 1}, "shares_of_the_lowest_empty_state_percent": {"the rest": 100}}, "structure": {"cell": {"a": 5.453}, "sites": [["Cd", "4a", 0, 0, 0], ["S", "4b", 0.5, 0.5, 0.5]], "relaxed_in": "r²SCAN", "starting_structure": "a calculated one from the Materials Project"}, "ground_state": {"method": "r²SCAN", "program": "our DFT code", "energy_above_hull_meV_per_atom": 80, "magnetic_order": "none"}, "notes_on_the_results": {"notes": ["The rest of the states lies in shells that aren't named, such as most elements' outer s, or in no orbital, as between the atoms. At the conduction-band bottom it is so large that the named shells are a poor description. Most metals' empty p shells aren't projected on, so their neighbours' counts and shares take in part of that weight.", "The remaining notes are on the crystal's structure and ground state.", "The crystal lies 80 meV per atom above another structure of this formula, a measured one (COD 1011054) in space group P6_3mc.", "At its size, the gap in r²SCAN is typically 20 to 40% too narrow, by our tests, and can be under half the real one."]}, "run_times": {"this_property": ["Our DFT code, r²SCAN single point with density of states (2 atoms, 9×9×9 k-mesh, 18×18×18 k-mesh for the density of states): 6 s on 4 vCPUs (Intel Xeon)."]}}